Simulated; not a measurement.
{"formula": "Na3ReF8", "space_group": "I4/mmm", "property": "effective masses", "method": {"name": "r²SCAN without spin–orbit coupling or phonons, as the bare bands' conductivity masses, averaged over each edge's carriers at 300 K", "program": "The DFT code and BoltzTraP2 26.3.1"}, "notes": ["A carrier's mass is the harmonic mean over directions.", "The distance to the next band is the least at one k-point, among the states within 0.1 eV of the edge.", "The masses are averaged over magnetic domains.", "Spin–orbit coupling on its heavy atoms can change the masses markedly.", "The moments are held in their order, which a real crystal may have lost at 300 K. Another order, even of nearly the same energy, can halve or double a heavy mass.", "Values are capped at 50 mₑ. A heavier mass is only rough, and the interpolation's noise can make it far too light.", "The remaining notes are on the crystal's structure and ground state.", "With spin–orbit coupling a gap in r²SCAN is usually too narrow, so it needn't be nearer the real one than the gap without.", "The magnetic orders were compared without spin–orbit coupling, which is strong on Re, and can change which is lowest.", "r²SCAN can choose the wrong magnetic order, or give one to a crystal that really has none."], "caution": "Some of these results are doubtful; see the notes after them.", "values": {"electron_mass_mₑ": "over 50", "electron_masses_by_direction_mₑ": {"in the ab plane": "over 50", "along c": "over 50"}, "electron_density_of_states_mass_mₑ": 26, "effective_density_of_conduction_states_at_300_K_per_cm3": 3.3e+21, "distance_to_the_next_conduction_band_of_its_spin_eV": 0.0, "hole_mass_mₑ": "over 50", "hole_masses_by_direction_mₑ": {"in the ab plane": "over 50", "along c": 47}, "hole_density_of_states_mass_mₑ": 28, "effective_density_of_valence_states_at_300_K_per_cm3": 3.8e+21, "distance_to_the_next_valence_band_of_its_spin_eV": 0.0}, "structure": {"cell": {"a": 5.242, "c": 10.365}, "sites": [["Na", "2a", 0, 0, 0], ["Na", "4d", 0, 0.5, 0.25], ["Re", "2b", 0, 0, 0.5], ["F", "16m", 0.2216, 0.2216, 0.3878]], "relaxed_in": "r²SCAN", "starting_structure": "a calculated one, made by putting other elements into a structure from the Materials Project or the Crystallography Open Database and relaxing it with the learned potential PET-OMat"}, "ground_state": {"method": "r²SCAN", "program": "dft", "energy_above_hull_meV_per_atom": 6, "magnetic_order": "antiferromagnetic"}, "notes_on_the_results": {"notes": ["Electrons: 120 mₑ in the ab plane and 58 along c, with a harmonic mean of 89. Their density-of-states mass, with all bands and valleys, is 25.9 mₑ. At the edge's own wavevector, the next band of its spin lies 0.07 eV higher. Among the states within 0.1 eV of the edge, that vertical distance falls to zero.", "Holes: 87 mₑ in the ab plane and 46.7 along c, with a harmonic mean of 67. Their density-of-states mass, with all bands and valleys, is 28.4 mₑ. At the edge's own wavevector, the next band of its spin lies 0.08 eV lower. Among the states within 0.1 eV of the edge, that vertical distance falls to zero.", "The magnetic cell is twice as large as the crystal's primitive cell. That folds the bands, so the next band can be the same one, brought from another wavevector.", "A check of the slopes at some points suggests that the interpolation makes the electrons about 8% too heavy.", "The remaining notes are on the crystal's structure and ground state.", "Without a U, the gap in r²SCAN of a compound with moments on an open d shell can be several times too narrow."], "on_the_method": {"known_error": "We have no test on magnets or on bands as narrow as its electrons' and holes', whose masses depend strongly on the functional, and whose real carriers often hop as small polarons."}}, "run_times": {"this_property": ["r²SCAN single point with band energies, 4 runs (24 atoms, 128 k-points, spin-polarised): from 17 s (bands at 28 k-points) to 72 s (bands at 320 k-points) on 16 vCPUs (Intel Xeon), summing to 2.8 min.", "BoltzTraP2, band interpolation and Boltzmann transport (24 atoms, 8 bands, 42 irreducible k-points): 5 s on 4 vCPUs (Intel Xeon).", "Together these used 45 vCPU-minutes."]}}